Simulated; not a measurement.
{"formula": "Cs3RbZn2Cl8", "space_group": "P-3m1", "property": "effective masses", "method": {"name": "r²SCAN+rVV10 without spin–orbit coupling or phonons, as the bare bands' conductivity masses, averaged over each edge's carriers at 300 K", "program": "The DFT code and BoltzTraP2 26.3.1", "known_error": "We have no test on bands as narrow as its holes', whose masses depend strongly on the functional, and whose real carriers often hop as small polarons, while in our tests the electrons' masses of 12 semiconductors were 8% off HSE06's."}, "notes": ["A carrier's mass is the harmonic mean over directions.", "The distance to the next band is the least at one k-point, among the states within 0.1 eV of the edge.", "Spin–orbit coupling splits a degenerate valence top, and can make the holes' density-of-states mass lighter.", "The remaining notes are on the crystal's structure and ground state.", "The gap of a halide in r²SCAN+rVV10 is typically 25 to 35% too narrow, by our tests."], "structure": {"cell": {"a": 7.499, "c": 9.698}, "sites": [["Cs", "1a", 0, 0, 0], ["Cs", "2d", "1/3", "2/3", 0.3735], ["Rb", "1b", 0, 0, 0.5], ["Zn", "2d", "1/3", "2/3", 0.8086], ["Cl", "2d", "1/3", "2/3", 0.0352], ["Cl", "6i", 0.175, 0.825, 0.7082]], "relaxed_in": "r²SCAN+rVV10", "starting_structure": "a calculated one from the Alexandria database"}, "values": {"electron_mass_mₑ": 0.43, "electron_masses_by_direction_mₑ": {"in the ab plane": 0.43, "along c": 0.42}, "electron_density_of_states_mass_mₑ": 0.42, "effective_density_of_conduction_states_at_300_K_per_cm3": 6.8e+18, "conduction_bottom_at": "Γ", "distance_to_the_next_conduction_band_eV": 1.23, "hole_mass_mₑ": 8.3, "hole_masses_by_direction_mₑ": {"in the ab plane": 6.8, "along c": 16}, "hole_density_of_states_mass_mₑ": 9.7, "effective_density_of_valence_states_at_300_K_per_cm3": 7.5e+20, "valence_top_at": "Γ", "distance_to_the_next_valence_band_eV": 0.0}, "ground_state": {"method": "r²SCAN+rVV10", "program": "dft", "energy_above_hull_meV_per_atom": 55, "magnetic_order": "none"}, "notes_on_the_results": {"notes": ["Two bands meet at the valence top, to within 5 meV."]}, "run_times": {"this_property": ["r²SCAN+rVV10 single point with band energies, 5 runs (14 atoms, 18 k-points): from 9 s (bands at 24 k-points) to 31 s (bands at 320 k-points) on 16 vCPUs, summing to 99 s.", "BoltzTraP2, band interpolation and Boltzmann transport (14 atoms, 12 bands, 154 irreducible k-points): 4 s on 4 vCPUs (Intel Xeon).", "Together these used 27 vCPU-minutes."]}}